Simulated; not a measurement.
{"property": "capture of carriers at a defect's level", "host": "α-quartz SiO₂", "formula": "SiO2", "space_group": "P3_221", "defect": "Zr on a site of Si next to an interstitial O", "symbol": "Zr_Si–O_i", "level": "(+1/0)", "series": ["Capture at the levels of Zr_Si–O_i in α-quartz SiO₂", "Capture at the (+1/0) level of Zr_Si in α-quartz SiO₂, alone and with a neighbouring defect", "Capture at the (+1/0) level of O_i in α-quartz SiO₂, alone and with a neighbouring defect"], "method": "Every value is calculated by DFT, and not measured, in our plane-wave PAW DFT code. Each is under its method's name: the screened hybrid HSE06; DD-r²SCAN, which is r²SCAN with a share of 1/ε∞ = 0.417 of unscreened exact exchange; the middle-range hybrid HISS; or plain r²SCAN, whose gap is too narrow. The cell has 144 sites, on r²SCAN's lattice, with one mean-value k-point and smooth cutoffs centred on 510 eV (HSE06 and HISS) and 540 eV (DD-r²SCAN and r²SCAN). Each charge's start came from a search of many sites, shapes and spins in r²SCAN and HSE06, on an earlier build. HSE06 relaxed those starts. To find two states that a downhill path joins, one charge's structure is then given the other charge and relaxed. Each method relaxed both states at those spins, and followed each along the line through the minima, with closed shells kept unpolarised. Lower electronic states were searched for at both minima's structures, and not at the other points. The points take a looser SCF tolerance than the default, which moved a test's energy by under 0.2 meV. Where the carrier leaves its orbital on the defect, the difference of the two curves is extended as a straight line. Levels have Kumagai and Oba's correction (Phys. Rev. B 89, 195205), and count from that method's own band edges. The ions beyond the cell are added, as a second vibration that a point charge displaces, to the relaxation energies, Huang–Rhys factors, light, barriers and cross-sections. Cross-sections follow Alkauskas, Yan and Van de Walle (Phys. Rev. B 90, 075202), on each method's anharmonic curves. All take HSE06's electron–phonon coupling with the bands within 26 meV of the edge, uncorrected for the cell's charge, and a point charge's Sommerfeld factor at HSE06's harmonic mean mass. That analysis is by our own code. There is no spin–orbit coupling, dispersion term, vibrational entropy or narrowing of the gap by vibrations.", "lab_check": {"result": "This kind missed most of the marks that were set before it was compared with measurements. Only its levels passed. The figures are HSE06's, mostly for Si, Ge and GaN, and no gate oxide or silicon nitride was checked.", "levels": "Passed in HSE06 and DD-r²SCAN, and missed in the other two. 55 of 57 were found, and missed by 0.13 eV on average (10% of the gap), and by up to 0.67. DD-r²SCAN's missed by 0.13, HISS's by 0.18 and r²SCAN's by 0.28. Differences within a host missed by 0.14 eV, which is 90% of their mean size, though those over 0.2 eV had the right sign in 93% of pairs. The only three in oxides (Ga₂O₃ and ZnO) were all about 0.4 eV too shallow (34 to 71% of their depth). HSE06's gaps of GaN and AlN are 8% too narrow, and the other hybrids' 5 to 16% too wide. Oxides' gaps may be further off.", "relaxation_energies": "Missed. 20 were too large by 0.17 eV on average (53% of the measured mean), as an offset and not a factor, and the other hybrids' were larger still. In GaN about 0.07 eV of that comes from how the measured ones are defined. Changes within a host were good to 28%, and those over 0.1 eV had the right sign in 96% of pairs. Ten phonon energies were 37% too low, largely as they leave out the ions beyond the cell.", "light": "Missed. All 16 energies were too low, by 0.45 eV on average (17%; DD-r²SCAN's missed by 12% and HISS's by 11%) and by up to 1.3 in ZnO, though changes over 0.2 eV within a host all had the right sign. Ten widths in GaN were within 11% on average, but their order was unreliable.", "cross_sections": "Missed badly. 30 of 44 got a value. The 16 that release under three times their relaxation energy were off by a median factor of 10, and by up to 10⁵. The other 14 were off by a median factor of about 6,000, and by up to 10¹⁰ or more, nearly all too low, as were all 7 at attractive centres.", "barriers": "Missed. The cross-sections' own had a value for only 11, which missed by 0.02 eV on average, or as much as their size. Of the 16 classical barriers on the curves, 8 were under 0.1 eV, and the rest were 0.12 to 2.3 eV. So a high barrier or a small cross-section here doesn't show that the real capture is slow."}, "known_error": "A random sample, of 69 levels of 25 defects, was repeated in HSE06 in a cell about twice as large, at one k-point. In gaps over 2 eV the levels moved by 0.3% of the gap on average, the relaxation energies by 1.5% of their mean and the barriers by 5% of theirs. In narrower gaps those were 1.3%, 7% and 27%, the last mostly in a few cases. Cross-sections typically moved under twofold, but at worst by over 10⁵ (in Ge). By the later, fuller set of those repeats, about one in nine distances between the minima, and one in seven Huang–Rhys factors, moved by 10% or more. Searching 26 crossings in all coordinates changed their barriers by about 20% of their mean, and lowered 5 by over 0.1 eV. In a small cell, VASP's HSE06 repeated 172 sums of the two relaxation energies to 0.3% of their mean in the wider gaps, and to 0.5% in the narrower. In one more it ended in another electronic state, and was 55% higher. A barrier that rests on an extended curve is rough. Searching 61 defects again, with three times the random moves, found a lower state at 7 of their 183 stable charges (4%).", "definitions": "Q is the mass-weighted distance along the straight line from the higher charge's minimum (x = 0) to the lower's (x = 1). A charge's relaxation energy is its energy at the other's structure above its own minimum. Its phonon energy is from the cell's curvature along Q about that minimum, and its Huang–Rhys factor counts the phonons in its relaxation. A barrier on the curves is the least classical energy at which the two states meet, with the carrier at its band's edge. Tunnelling or a crossing off the line can make a real activation energy far lower, and a repulsive centre's field adds to it. Marcus's is (released − λ)²/4λ, for the mean relaxation energy λ, where the two are within twofold. A capture is inverted if it releases more than the final charge's relaxation energy. Light's energies are vertical ones, between the level and that band's edge. They're given where they lie in the gap and both charges keep the carrier on the defect, and don't show that it glows. A width is at half height, for a Gaussian. It takes one vibration along the line for all those in the cell, and so is narrower than they would give wherever soft and stiff ones both take part. A cross-section is for direct capture by many phonons alone, into one final structure, and is the coefficient over √(3kT/m), with the density-of-states mass. It leaves out capture through excited or hydrogen-like states, other vibrations, Auger capture and light, so a real one can be far larger. The carrier is taken to be in its band, though many oxides trap holes by themselves. A host's atom between the sites, with an empty site beside it, has sometimes just swung aside by about 1 Å, with its bonds whole. A small v is a vacancy.", "notes_with_values_in_HSE06_unless_they_name_another_method": ["Some of these results are doubtful; see the notes after them."], "band_gap_eV": {"HSE06": 7.82, "DD-r²SCAN": 10.58, "HISS": 8.97, "r²SCAN": 6.61}, "level_above_valence_band_eV": {"HSE06": 1.63, "DD-r²SCAN": 3.33, "HISS": 2.3, "r²SCAN": 0.73}, "distance_between_the_minima_u½Å": {"HSE06": 12.5, "DD-r²SCAN": 12.91, "HISS": 12.85, "r²SCAN": 12.45}, "longest_move_of_an_atom_Å": {"HSE06": 1.14, "DD-r²SCAN": 1.17, "HISS": 1.16, "r²SCAN": 1.14}, "part_of_each_relaxation_energy_from_ions_beyond_the_cell_eV": 0.33, "states": [{"charge": 1, "net_spin_μB": 1, "structure_in_HSE06": "One Zr lies between the sites, with 6 O at 1.89 to 2.53 Å. One O lies 0.93 Å from a 2-fold site of O, with 1 O at 1.30 Å and 1 Zr at 2.32 Å. A 4-fold site of Si is empty, 1.34 Å from the Zr and 1.02 Å from the O. Those two atoms are 2.32 Å apart.", "relaxation_is_a_rough_one_from_an_extended_curve_in": "r²SCAN", "relaxation_energy_eV": {"HSE06": 1.81, "DD-r²SCAN": 2.14, "HISS": 2.13, "r²SCAN": 1.44}, "phonon_energy_meV": {"HSE06": 24, "DD-r²SCAN": 25, "HISS": 25, "r²SCAN": 24}, "Huang_Rhys_factor": {"HSE06": 64.0, "DD-r²SCAN": 74.0, "HISS": 75.0, "r²SCAN": 49.0}}, {"charge": 0, "net_spin_μB": 0, "structure_in_HSE06": "One Zr lies on a 4-fold site of Si, with 5 O at 1.92 to 2.15 Å. One O lies 0.98 Å from a 2-fold site of O, with 1 O at 1.47 Å and 1 Zr at 2.02 Å. Those two atoms are 2.02 Å apart.", "relaxation_energy_eV": {"HSE06": 2.94, "DD-r²SCAN": 3.16, "HISS": 3.04, "r²SCAN": 2.8}, "phonon_energy_meV": {"HSE06": 26, "DD-r²SCAN": 27, "HISS": 26, "r²SCAN": 26}, "Huang_Rhys_factor": {"HSE06": 100.0, "DD-r²SCAN": 110.0, "HISS": 110.0, "r²SCAN": 99.0}}], "electron_capture": {"reaction": "Zr_Si–O_i(+1) + e⁻ → Zr_Si–O_i(0)", "centre": "attractive", "energy_released_eV": {"HSE06": 6.19, "DD-r²SCAN": 7.25, "HISS": 6.68, "r²SCAN": 5.87}, "barrier_on_the_curves_eV": {"HSE06": "over 2.5", "DD-r²SCAN": "over 2.5", "HISS": "over 2.5", "r²SCAN": "over 2.5"}, "Marcus's_barrier_eV": {"HSE06": 1.53, "DD-r²SCAN": 2.0, "HISS": 1.62, "r²SCAN": 1.65}, "emitted_light_eV": {"HSE06": 3.26, "DD-r²SCAN": 4.09, "HISS": 3.64, "r²SCAN": 3.07}, "its_width_at_0_K_eV": {"HSE06": 0.51, "DD-r²SCAN": 0.51, "HISS": 0.51, "r²SCAN": 0.51}, "absorbed_light_that_frees_the_carrier_eV": {"DD-r²SCAN": 9.39, "HISS": 8.81}, "doubts_on_the_cross_section": "An attractive centre often captures much faster through its hydrogen-like states.", "direct_multiphonon_cross_section_at_300_K_cm²": {"HSE06": "under 1e-24", "DD-r²SCAN": "under 1e-24", "HISS": "under 1e-24", "r²SCAN": "under 1e-24"}, "in_HSE06": {"coupling_eV_per_u½Å": 0.041, "coupling_taken_at": "Zr_Si–O_i(0)", "Sommerfeld_factor_at_300_K": 25.0}}, "hole_capture": {"reaction": "Zr_Si–O_i(0) + h⁺ → Zr_Si–O_i(+1)", "centre": "neutral", "energy_released_eV": {"HSE06": 1.63, "DD-r²SCAN": 3.33, "HISS": 2.3, "r²SCAN": 0.73}, "barrier_rests_on_an_extended_curve_in": "r²SCAN", "barrier_on_the_curves_eV": {"HSE06": 0.02, "HISS": 0.01}, "Marcus's_barrier_eV": {"HSE06": 0.06, "DD-r²SCAN": 0.04, "HISS": 0.01, "r²SCAN": 0.23}, "emitted_light_eV": {"DD-r²SCAN": 1.19, "HISS": 0.17}, "its_width_at_0_K_eV": {"DD-r²SCAN": 0.55}, "absorbed_light_that_frees_the_carrier_eV": {"HSE06": 4.56, "DD-r²SCAN": 6.49, "HISS": 5.33, "r²SCAN": 3.54}, "doubts_on_the_cross_section": "A value over 1.0e-14 cm² passes what s-wave scattering allows at 300 K, so it only shows that the capture is very fast.", "direct_multiphonon_cross_section_at_300_K_cm²": {"HSE06": 1.8e-14, "DD-r²SCAN": 9.1e-18, "HISS": 1.6e-14, "r²SCAN": 1.8e-17}, "its_range_among_the_hybrids_in_decades": 3.3, "in_HSE06": {"coupling_eV_per_u½Å": 0.0052, "coupling_taken_at": "Zr_Si–O_i(+1)", "Sommerfeld_factor_at_300_K": 1.0, "coefficient_at_300_K_cm³_per_s": 1e-07, "cross_section_cm²": {"150 K": 2.7e-14, "450 K": 1.4e-14}, "its_activation_energy_near_300_K_eV": -0.02}}, "agreement_between_methods": {"the_level_lies": {"in the gap's lower half": "HSE06, DD-r²SCAN, HISS and r²SCAN"}, "the_lower_barrier_on_the_curves_is": {"the hole's": "HSE06, DD-r²SCAN, HISS and r²SCAN"}, "the_electron's_capture_is": {"inverted": "HSE06, DD-r²SCAN, HISS and r²SCAN"}, "the_hole's_capture_is": {"not inverted": "HSE06 and r²SCAN", "inverted": "DD-r²SCAN and HISS"}, "range_of_λ_among_the_hybrids_as_percent_of_its_mean": 11}, "atoms_in_HSE06": {"orbital_that_takes_the_carrier": "By Löwdin's projections at x = 0.5 and one k-point, which can make like atoms differ, it has 56% on O1 (mostly p) and 34% on O2 (mostly p), and 0% on the half of the atoms that is furthest from the defect.", "bonds_and_near_distances_that_change_most_Å_from_+1_to_0": ["O7–Zr1 2.528 → 3.926", "O6–Zr1 2.301 → 3.390", "O2–Zr1 3.074 → 2.146", "Zr1–O1 2.324 → 2.020", "O2–O1 1.301 → 1.467", "Si1–O6 1.697 → 1.625"], "columns": "atom | place at x = 0, in Å from the defect's middle | move to x = 1, in Å | moments at x = 0 and 1, in μB | Bader charges likewise", "nearest_atoms": ["Zr1 | -0.95 0.43 -0.62 | 0.84 -0.35 0.69 | 0.01 0.00 | 2.70 2.69", "O1 | 0.93 -0.43 0.44 | 0.77 0.33 0.51 | 0.61 0.00 | -0.21 -0.56", "O2 | 0.71 -0.75 1.68 | 0.04 -0.01 0.17 | 0.32 0.00 | -0.62 -0.96", "O3 | -1.15 1.40 0.99 | -0.04 0.05 -0.11 | 0.00 0.00 | -1.46 -1.50", "O4 | -1.28 -1.46 -0.57 | 0.10 0.04 0.03 | 0.02 0.00 | -1.47 -1.51", "O5 | 0.65 0.84 -1.61 | 0.18 -0.09 0.12 | 0.00 0.00 | -1.47 -1.50", "O6 | -1.81 1.92 -2.15 | -0.09 -0.08 -0.06 | 0.00 0.00 | -1.65 -1.68", "O7 | -3.46 0.67 -0.83 | -0.39 -0.03 -0.15 | 0.00 0.00 | -1.66 -1.68", "Si1 | -0.89 2.43 -3.48 | -0.08 -0.09 0.04 | 0.00 0.00 | 3.34 3.35"]}, "curves_in_HSE06": {"columns": "x | Q in u½Å | the cell's energy in eV above its own minimum, of Zr_Si–O_i(+1) | of Zr_Si–O_i(0). Brackets mark a point that the curve leaves out, as one charge's electrons are changing their state there or before it, and a dash one that wasn't obtained.", "points": ["-0.39 | -4.83 | 2.637 | 6.456", "-0.30 | -3.74 | 1.434 | 4.991", "-0.21 | -2.62 | 0.631 | 3.914", "-0.13 | -1.63 | 0.219 | 3.251", "0.00 | 0.00 | 0.000 | 2.603", "0.10 | 1.25 | 0.090 | 2.347", "0.20 | 2.50 | 0.299 | 2.194", "0.30 | 3.75 | 0.541 | 2.058", "0.40 | 5.00 | 0.752 | 1.873", "0.50 | 6.25 | 0.894 | 1.599", "0.60 | 7.50 | 0.969 | 1.236", "0.70 | 8.75 | 1.009 | 0.821", "0.80 | 10.00 | 1.072 | 0.421", "0.90 | 11.25 | 1.219 | 0.119", "1.00 | 12.50 | 1.483 | 0.000", "1.11 | 13.90 | (1.927) | 0.180", "1.20 | 15.02 | (2.403) | 0.621", "1.30 | 16.20 | – | 1.416", "1.39 | 17.40 | – | 2.613"]}, "host_crystal": {"primitive_cell_Å": ["4.9192 0.0000 0.0000", "-2.4596 4.2602 0.0000", "0.0000 0.0000 5.4160"], "supercell_matrix": [[-2, 1, 0], [-2, -3, 0], [2, 1, 2]], "nearest_image_Å": 13, "means_over_directions_in_r²SCAN": {"optical_permittivity": 2.4, "static_permittivity": 4.5, "mean_longitudinal_optical_phonon_meV": 124}, "masses_of_one_band_and_valley_in_HSE06": {"electron": {"density_of_states": 0.49, "harmonic_mean": 0.49}, "hole": {"density_of_states": 4.2, "harmonic_mean": 3.0}}}, "notes_on_the_results": {"notes_with_values_in_HSE06_unless_they_name_another_method": ["In Zr_Si–O_i(+1), Zr has left its site.", "In HSE06, DD-r²SCAN, HISS and r²SCAN an atom moves by over 0.6 Å, so one straight vibration describes the change only roughly.", "A level that involves a strongly relaxed state can depend on the cell. "]}, "run_times": ["HSE06 relaxation and search for lower electronic states in our DFT code, 3 runs (145 atoms): 19 to 22 s each on one H100.", "HSE06 in our DFT code: both charges' relaxations, the points of both curves, and the searches for lower electronic states (145 atoms): 194 s on one H100.", "HSE06 relaxation of the perfect supercell, and band edges in the primitive cell, in our DFT code (144 atoms): 15 s on one H200.", "HSE06 electron–phonon couplings with the band edges in our DFT code (145 atoms): 116 s on one H100.", "DD-r²SCAN in our DFT code: both charges' relaxations, the points of both curves, and the searches for lower electronic states (145 atoms): 309 s on one H100.", "DD-r²SCAN relaxation of the perfect supercell, and band edges in the primitive cell, in our DFT code (144 atoms): 14 s on one H200.", "HISS in our DFT code: both charges' relaxations, the points of both curves, and the searches for lower electronic states (145 atoms): 223 s on one H100.", "HISS relaxation of the perfect supercell, and band edges in the primitive cell, in our DFT code (144 atoms): 24 s on one H200.", "r²SCAN in our DFT code: both charges' relaxations, the points of both curves, and the searches for lower electronic states (145 atoms): 805 s on 32 vCPUs (AMD EPYC 9755).", "r²SCAN relaxation of the perfect supercell, and band edges in the primitive cell, in our DFT code (144 atoms): 10 s on 32 vCPUs (AMD EPYC)."]}